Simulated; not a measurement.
{"formula": "Sr3Bi2O", "space_group": "Pbam", "property": "orbital make-up of the electronic states", "method": {"name": "r²SCAN+rVV10, with Löwdin's projections of the states", "program": "our DFT code", "known_error": "In our tests on 61 crystals, our DFT code and VASP agreed within 0.05 eV on a centre and 1 point on a share nine times in ten, but another choice of orbitals often changes a share by 10 to 60% of itself, and typically moves a centre by 0.1 eV, or by 0.3 for an early metal's d and 0.7 for a metal's p."}, "notes": ["Our DFT code projects the states on free atoms' orbitals, made orthogonal by Löwdin's method, and our own script averages over energy, so counts and shares are approximate.", "A shell's centre is the mean energy of the middle 80% of its filled states, over all its element's atoms, and its marks are the means around their 10% and 90% points. Its count includes its share of the bonds, so a formally empty shell has one too.", "What a shell has below the lowest energy that is counted, as in the 2s bands of N, O and F, is left out, so its count can be short.", "Energies are from the Fermi level, and states are counted down to −12 eV, or −17 for Bi 6s. A shell may have gaps between its marks, so its centre is a mean and needn't be a level. Weight in a distant band can pull a mark far out, and the centre too.", "Densities of states are of both spins, and are converged to about 5%, except beside narrow peaks and in dips. Those at the Fermi level are averaged over about 0.1 eV, so beside a steep edge they take in its tail.", "The rest of the states lies in shells that aren't named, such as most elements' outer s, or in no orbital, as between the atoms. Most metals' empty p shells aren't projected on, so their neighbours' counts and shares take in part of that weight.", "The empty d shell of Sr is projected on for the shares, and not for the counts.", "The d shell of Sr is wide enough to take in part of the neighbours' states, so its weight at the Fermi level can be too high.", "These states are calculated without spin–orbit coupling, which would split Bi 6p."], "caution": "The crystal's structure or ground state is in some doubt; see the notes after the results.", "structure": {"cell": {"a": 12.034, "b": 12.451, "c": 4.868}, "sites": [["Sr", "4g", 0.0328, 0.1689, 0], ["Sr", "4g", 0.1786, 0.5222, 0], ["Sr", "4h", 0.2464, 0.7339, 0.5], ["Bi", "4h", 0.0106, 0.378, 0.5], ["Bi", "4h", 0.1216, 0.9693, 0.5], ["O", "4g", 0.2281, 0.1899, 0]], "relaxed_in": "r²SCAN+rVV10", "starting_structure": "a guess, made by putting other elements into a known structure and scaling its cell"}, "values": {"filled_shells": {"Bi 6s": {"electrons_per_atom": 1.8, "centre_eV": -10.75, "lower_mark_eV": -11.6, "upper_mark_eV": -9.6}, "Bi 6p": {"electrons_per_atom": 4.4, "centre_eV": -2.13, "lower_mark_eV": -3.5, "upper_mark_eV": -0.9}, "O 2p": {"electrons_per_atom": 5.4, "centre_eV": -3.02, "lower_mark_eV": -3.6, "upper_mark_eV": -2.3}}, "states_at_the_fermi_level_per_eV_per_atom": 0.05, "mean_states_per_eV_per_atom_in_ranges_from_the_fermi_level": {"−1.5 to 0 eV": 0.36, "−0.3 to 0 eV": null, "0 to 0.3 eV": 0.2, "0 to 1.5 eV": 0.23}, "shares_at_the_fermi_level_percent": {"Bi 6p": 48, "Sr 4d": 31, "Bi 6s": 7, "O 2p": 2, "the rest": 13}, "states_at_the_fermi_level_per_eV_per_atom_of_its_element": {"Sr 4d": 0.031, "Bi 6s": 0.01, "Bi 6p": 0.072, "O 2p": 0.005}}, "ground_state": {"method": "r²SCAN+rVV10", "program": "our DFT code", "energy_above_hull_meV_per_atom": 74, "magnetic_order": "none"}, "notes_on_the_results": {"notes": ["No value is given for the mean density of states from −0.3 to 0 eV, since the k-mesh may be too coarse for it.", "Within 1.5 eV of the Fermi level the density of states, per eV and atom and averaged over about 0.1 eV, is highest (0.77) at −1.05 eV. Within 1.5 eV of the Fermi level it is lowest (0.032) at +1.25 eV.", "The remaining notes are on the crystal's structure and ground state.", "Another structure of this formula, one from Alexandria in space group Cmcm, lies 32 meV per atom below the crystal.", "The ground state's bands, in r²SCAN+rVV10, touch or overlap only slightly, and that functional can close a real gap."]}, "run_times": {"this_property": ["Our DFT code, r²SCAN+rVV10 single point with density of states, 2 runs (24 atoms, 63 k-points, 504-point k-mesh for the density of states): 2.2 to 2.8 min each on 16 vCPUs.", "Of these, the runs added for the analysis of the shells (methods run: r²SCAN+rVV10) used 45 vCPU-minutes.", "Of these, the runs added for the analysis of the Fermi level (methods run: r²SCAN+rVV10) used 35 vCPU-minutes.", "A calculation may also rest on runs that weren't added for it."]}}